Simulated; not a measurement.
{"material": "amorphous La₀.₇Y₀.₃O₁.₂₉N₀.₁₄ on SiGe₃", "family": "amorphous insulators on silicon, germanium and other cubic channels", "design": {"channel": "SiGe3", "host": "La", "guest": "Y", "share": 0.3, "nitrogen": 0.1}, "what": "one periodic stack of amorphous La₀.₇Y₀.₃O₁.₂₉N₀.₁₄ and SiGe₃(001), with two interfaces", "formula": "La32Y14Ge64N8O73Si24", "method": "A stack is periodic, with two abrupt interfaces on SiGe₃(001), and has no native oxide, interlayer, hydrogen or fixed charge. The insulator has just enough extra anions to take the electrons of the faces' cut bonds. The channel is an unstrained, ordered cell of eight atoms, and not a random alloy. The insulator was melted and quenched between the faces by the learned potential PET-MAD, with every mass set to 25 u, under restraints that keep the channel whole, its back bonds free of anions, the anions apart and the film unpolarised. Then r²SCAN relaxed it for up to about eight steps at one k-point, with the channel's inner planes held, and lined up the two sides by the potentials at their atoms. The insulator's edges are medians over 6 cells of the glass alone, which PET-MAD quenched and r²SCAN relaxed. They are from PBE0 with 1/ε∞ of exact exchange, in one snapshot of PET-MAD's zero-point and 300 K vibrations. The channel's edges are HSE06's at r²SCAN's lattice, with the valence edge raised as spin–orbit coupling raises r²SCAN's. The code is our DFT code, but for the channel's lattice and spin–orbit shift and the glass's ε∞, which are VASP's.", "check_against_measurements": {"summary": "This method failed its check, against internal photoemission from one group on 12 channels and photoemission from seven groups on silicon. Between channels, a change in the insulator's conduction edge over the channel's valence edge was 0.68 eV off (root mean square), where 0.5 was allowed and predicting no change gives 0.70. A change of insulator was 0.69 eV off for electrons, against 0.64, and 0.87 for holes, against 0.92. Without silica, both were about twice as far off as predicting no change. Against internal photoemission, the conduction edges of insulators other than silica lay 0.5 eV too low on silicon, on average, and 0.5 eV too high on germanium. Barriers for holes were 0.7 eV too high on average, and Al₂O₃'s and HfO₂'s on silicon 0.9 to 2.3 eV too high. Nine of the alloy channels weren't compared, SiGe among them. The channel's gap, which the barrier for electrons subtracts, is unchecked, as are the density, the permittivity and the bonds.", "properties": {}}, "caveats": ["The potential feels no long-range field, and it sets where the ions near the interface end up, and so the interface's dipole. Melting eight pairs again in r²SCAN moved their mean barriers by up to 0.7 eV, and the standard errors leave that out.", "A stack has a gap if r²SCAN gives it over 0.3 eV at its one k-point. The others are averaged in, and the mean is unsound if they are the majority.", "By our own rule, a cell is partly crystallised if its cations' strongest Bragg peak is over half a perfect crystal's. Glassy ones have 0.15 to 0.4 of it, and some lie between.", "The hybrid's gaps of these glasses can miss those of real films by about 2 eV either way. Silica's is 9.9 eV against a measured 8.9 (Afanas'ev and Stesmans, 2000)."], "this_stack": {"electron_barrier_ev": 2.261, "hole_barrier_ev": 0.566, "r2scan_gap_at_one_k_point_ev": 0.122}, "mean_of_all_stacks": {"electron_barrier_ev": 1.809, "hole_barrier_ev": 1.017, "percent_with_a_gap": 50.0}, "partly_crystallised": false, "strongest_bragg_peak_of_the_cations": 0.328, "mean_atom_of_the_channel_faces": {"bonds_to_insulator_anions": 1.875, "bonds_to_insulator_cations": 0.0, "bonds_along_the_face": 0.0, "share_with_under_four_bonds": 0.188}, "largest_force_left_ev_angstrom": 0.621, "quench_ps": 13.8, "structure_from_learned_potential": {"lattice_angstrom": [[11.229, 0.0, 0.0], [0.0, 11.229, 0.0], [0.0, 0.0, 32.754]], "sites_fractional": [["Ge", 0.013, 0.0027, 0.4203], ["Ge", 0.2247, 0.2204, 0.4251], ["Ge", 0.9882, 0.4955, 0.4325], ["Ge", 0.2824, 0.7728, 0.4255], ["Ge", 0.4912, 0.9869, 0.4247], ["Ge", 0.7769, 0.268, 0.44], ["Ge", 0.5579, 0.5406, 0.4342], ["Ge", 0.79, 0.8182, 0.4445], ["Ge", 0.3739, 0.1217, 0.3819], ["Ge", 0.3898, 0.6129, 0.3886], ["Ge", 0.8723, 0.1338, 0.3866], ["Ge", 0.8636, 0.6382, 0.3923], ["Si", 0.1235, 0.3811, 0.3866], ["Si", 0.1366, 0.8731, 0.3815], ["Si", 0.6353, 0.3799, 0.3902], ["Si", 0.643, 0.878, 0.3883], ["Si", 0.2508, 0.9993, 0.3405], ["Si", 0.2528, 0.5002, 0.3448], ["Si", 0.7519, 0.0036, 0.344], ["Si", 0.7519, 0.5033, 0.3458], ["Ge", 0.0014, 0.2558, 0.3435], ["Ge", 0.9994, 0.7461, 0.3448], ["Ge", 0.5078, 0.2571, 0.3449], ["Ge", 0.5082, 0.7515, 0.3456], ["Ge", 0.1264, 0.1236, 0.3], ["Ge", 0.3736, 0.3764, 0.3], ["Ge", 0.1264, 0.6236, 0.3], ["Ge", 0.3736, 0.8764, 0.3], ["Ge", 0.6264, 0.1236, 0.3], ["Ge", 0.8736, 0.3764, 0.3], ["Ge", 0.6264, 0.6236, 0.3], ["Ge", 0.8736, 0.8764, 0.3], ["Ge", 0.0014, 0.9986, 0.2562], ["Ge", 0.2486, 0.2514, 0.2562], ["Ge", 0.0014, 0.4986, 0.2562], ["Ge", 0.2486, 0.7514, 0.2562], ["Ge", 0.5014, 0.9986, 0.2562], ["Ge", 0.7486, 0.2514, 0.2562], ["Ge", 0.5014, 0.4986, 0.2562], ["Ge", 0.7486, 0.7514, 0.2562], ["Ge", 0.3736, 0.1236, 0.2133], ["Ge", 0.3736, 0.6236, 0.2133], ["Ge", 0.8736, 0.1236, 0.2133], ["Ge", 0.8736, 0.6236, 0.2133], ["Si", 0.1264, 0.3764, 0.2133], ["Si", 0.1264, 0.8764, 0.2133], ["Si", 0.6264, 0.3764, 0.2133], ["Si", 0.6264, 0.8764, 0.2133], ["Si", 0.2486, 0.9986, 0.1714], ["Si", 0.2486, 0.4986, 0.1714], ["Si", 0.7486, 0.9986, 0.1714], ["Si", 0.7486, 0.4986, 0.1714], ["Ge", 0.0014, 0.2514, 0.1714], ["Ge", 0.0014, 0.7514, 0.1714], ["Ge", 0.5014, 0.2514, 0.1714], ["Ge", 0.5014, 0.7514, 0.1714], ["Ge", 0.1264, 0.1236, 0.1286], ["Ge", 0.3736, 0.3764, 0.1286], ["Ge", 0.1264, 0.6236, 0.1286], ["Ge", 0.3736, 0.8764, 0.1286], ["Ge", 0.6264, 0.1236, 0.1286], ["Ge", 0.8736, 0.3764, 0.1286], ["Ge", 0.6264, 0.6236, 0.1286], ["Ge", 0.8736, 0.8764, 0.1286], ["Ge", 0.0002, 0.9952, 0.0849], ["Ge", 0.2513, 0.254, 0.0826], ["Ge", 0.002, 0.4977, 0.0826], ["Ge", 0.2603, 0.7418, 0.0859], ["Ge", 0.5044, 0.9963, 0.0845], ["Ge", 0.7492, 0.252, 0.0836], ["Ge", 0.5013, 0.4961, 0.0829], ["Ge", 0.7534, 0.7512, 0.0828], ["Ge", 0.388, 0.1291, 0.041], ["Ge", 0.3851, 0.6273, 0.0385], ["Ge", 0.8673, 0.1163, 0.0423], ["Ge", 0.8821, 0.627, 0.0376], ["Si", 0.1277, 0.3787, 0.0385], ["Si", 0.1392, 0.8708, 0.0475], ["Si", 0.631, 0.3796, 0.0389], ["Si", 0.6216, 0.8702, 0.041], ["Si", 0.2434, 0.01, 0.0084], ["Si", 0.241, 0.519, 0.9981], ["Si", 0.7259, 0.0095, 0.9997], ["Si", 0.7346, 0.5208, 0.9969], ["Ge", 0.0091, 0.2252, 0.0], ["Ge", 0.0447, 0.7413, 0.9979], ["Ge", 0.5292, 0.2337, 0.9924], ["Ge", 0.517, 0.744, 0.9897], ["La", 0.356, 0.5673, 0.7164], ["O", 0.6017, 0.7505, 0.5722], ["La", 0.4122, 0.0445, 0.9108], ["N", 0.8491, 0.335, 0.7431], ["O", 0.6267, 0.9535, 0.6831], ["O", 0.3806, 0.6149, 0.5451], ["La", 0.2593, 0.5206, 0.4937], ["La", 0.8237, 0.6301, 0.8325], ["O", 0.4257, 0.6036, 0.7833], ["O", 0.6444, 0.6286, 0.9821], ["O", 0.0785, 0.2366, 0.7216], ["O", 0.2188, 0.0755, 0.6513], ["O", 0.9877, 0.5793, 0.6671], ["O", 0.0372, 0.1831, 0.5281], ["O", 0.9223, 0.5829, 0.7678], ["La", 0.1439, 0.6506, 0.8972], ["O", 0.1566, 0.4432, 0.8869], ["O", 0.5401, 0.0619, 0.4685], ["Y", 0.9127, 0.6688, 0.519], ["O", 0.5857, 0.0363, 0.8754], ["O", 0.1448, 0.6197, 0.9799], ["La", 0.1578, 0.1663, 0.8396], ["O", 0.5682, 0.2311, 0.777], ["O", 0.4549, 0.4643, 0.8673], ["O", 0.676, 0.7277, 0.7977], ["O", 0.4255, 0.7549, 0.6947], ["O", 0.7495, 0.6877, 0.7028], ["La", 0.1259, 0.5351, 0.6176], ["Y", 0.0832, 0.1782, 0.6028], ["La", 0.7099, 0.2213, 0.5638], ["O", 0.8966, 0.2858, 0.5926], ["La", 0.2671, 0.8286, 0.8157], ["O", 0.2336, 0.7232, 0.4735], ["N", 0.7227, 0.2428, 0.491], ["Y", 0.5027, 0.6607, 0.8414], ["La", 0.6116, 0.9231, 0.531], ["O", 0.3643, 0.9924, 0.5363], ["O", 0.1305, 0.0985, 0.4478], ["La", 0.3709, 0.3901, 0.5832], ["O", 0.5686, 0.488, 0.5971], ["O", 0.9329, 0.5864, 0.8947], ["O", 0.3038, 0.9973, 0.8556], ["La", 0.9506, 0.7287, 0.7167], ["Y", 0.4033, 0.0833, 0.5984], ["O", 0.2131, 0.732, 0.6035], ["N", 0.8122, 0.8318, 0.868], ["O", 0.6353, 0.1119, 0.9792], ["O", 0.139, 0.0143, 0.7909], ["O", 0.0132, 0.0519, 0.8771], ["O", 0.904, 0.3632, 0.4497], ["O", 0.7855, 0.4573, 0.9566], ["O", 0.2665, 0.2104, 0.5735], ["O", 0.6964, 0.206, 0.6625], ["La", 0.0408, 0.3989, 0.7662], ["O", 0.4944, 0.4672, 0.4803], ["O", 0.7862, 0.945, 0.9607], ["O", 0.2621, 0.4048, 0.7477], ["O", 0.0224, 0.8064, 0.9491], ["Y", 0.3278, 0.9302, 0.6843], ["O", 0.488, 0.2639, 0.9405], ["O", 0.2741, 0.9621, 0.9628], ["La", 0.8076, 0.7412, 0.9284], ["O", 0.3006, 0.2663, 0.4713], ["Y", 0.3212, 0.3566, 0.9037], ["Y", 0.2265, 0.1283, 0.5179], ["Y", 0.5844, 0.378, 0.6544], ["O", 0.1252, 0.3317, 0.6416], ["O", 0.1399, 0.8568, 0.695], ["La", 0.4322, 0.7035, 0.6167], ["O", 0.9579, 0.0761, 0.6502], ["Y", 0.5189, 0.2617, 0.4816], ["N", 0.0385, 0.5431, 0.4816], ["O", 0.1254, 0.0009, 0.5663], ["N", 0.7378, 0.7716, 0.4937], ["N", 0.9709, 0.2059, 0.9474], ["O", 0.778, 0.5183, 0.5321], ["O", 0.2351, 0.1732, 0.9104], ["O", 0.6774, 0.4544, 0.8143], ["O", 0.9193, 0.9061, 0.7515], ["O", 0.3893, 0.8786, 0.4449], ["O", 0.3078, 0.4565, 0.961], ["La", 0.7707, 0.2564, 0.8058], ["O", 0.4742, 0.8544, 0.8133], ["La", 0.4384, 0.0739, 0.7978], ["Y", 0.6649, 0.9146, 0.8285], ["O", 0.506, 0.2664, 0.5445], ["La", 0.7909, 0.0871, 0.9014], ["La", 0.6027, 0.8086, 0.7337], ["O", 0.8022, 0.0646, 0.8304], ["La", 0.0533, 0.0355, 0.723], ["N", 0.9177, 0.9217, 0.456], ["La", 0.8985, 0.297, 0.672], ["La", 0.0751, 0.8786, 0.6239], ["La", 0.9621, 0.3774, 0.9014], ["La", 0.961, 0.9204, 0.8237], ["O", 0.7736, 0.2887, 0.8813], ["O", 0.9607, 0.5841, 0.5786], ["O", 0.0284, 0.8137, 0.5377], ["O", 0.8003, 0.0153, 0.5564], ["La", 0.4497, 0.3929, 0.7967], ["O", 0.9923, 0.3093, 0.8276], ["O", 0.1313, 0.1039, 0.0012], ["Y", 0.0995, 0.0491, 0.9344], ["O", 0.5259, 0.4458, 0.7138], ["O", 0.3257, 0.7121, 0.8681], ["Y", 0.6003, 0.5834, 0.5352], ["Y", 0.5895, 0.1192, 0.7157], ["La", 0.6333, 0.4302, 0.9007], ["La", 0.812, 0.6183, 0.6275], ["O", 0.1764, 0.4398, 0.5496], ["O", 0.6603, 0.624, 0.8845], ["La", 0.7612, 0.9922, 0.6343], ["O", 0.3505, 0.2474, 0.8355], ["N", 0.3908, 0.0812, 0.7251], ["La", 0.2432, 0.8181, 0.539], ["O", 0.886, 0.8172, 0.6399], ["O", 0.6245, 0.995, 0.7672], ["O", 0.0854, 0.7528, 0.8381], ["O", 0.5951, 0.0567, 0.587], ["O", 0.3387, 0.5226, 0.6445], ["La", 0.9568, 0.3816, 0.529], ["Y", 0.9583, 0.9927, 0.523], ["La", 0.2714, 0.2523, 0.6903], ["O", 0.3904, 0.9033, 0.6224], ["O", 0.4327, 0.2587, 0.6378], ["O", 0.7597, 0.4547, 0.6662], ["La", 0.7255, 0.5035, 0.74]]}, "structure_after_r2scan": {"lattice_angstrom": [[11.229, 0.0, 0.0], [0.0, 11.229, 0.0], [0.0, 0.0, 32.754]], "sites_fractional": [["Ge", 0.014, 0.0085, 0.4166], ["Ge", 0.2233, 0.2258, 0.4239], ["Ge", 0.9726, 0.4963, 0.4332], ["Ge", 0.2822, 0.7653, 0.4253], ["Ge", 0.4816, 0.9901, 0.4258], ["Ge", 0.7642, 0.2659, 0.4381], ["Ge", 0.5547, 0.5421, 0.4325], ["Ge", 0.7897, 0.838, 0.4441], ["Ge", 0.3711, 0.1242, 0.3807], ["Ge", 0.391, 0.614, 0.3861], ["Ge", 0.8683, 0.1371, 0.3848], ["Ge", 0.8576, 0.6392, 0.3898], ["Si", 0.1198, 0.3874, 0.3864], ["Si", 0.1377, 0.8703, 0.3817], ["Si", 0.6326, 0.3794, 0.3885], ["Si", 0.6402, 0.8855, 0.3878], ["Si", 0.2495, 0.9977, 0.3404], ["Si", 0.2522, 0.5022, 0.3443], ["Si", 0.752, 0.0051, 0.343], ["Si", 0.7509, 0.5016, 0.3447], ["Ge", 0.0016, 0.2575, 0.3434], ["Ge", 0.9986, 0.7468, 0.3445], ["Ge", 0.5079, 0.2574, 0.3443], ["Ge", 0.509, 0.7546, 0.345], ["Ge", 0.1264, 0.1236, 0.3], ["Ge", 0.3736, 0.3764, 0.3], ["Ge", 0.1264, 0.6236, 0.3], ["Ge", 0.3736, 0.8764, 0.3], ["Ge", 0.6264, 0.1236, 0.3], ["Ge", 0.8736, 0.3764, 0.3], ["Ge", 0.6264, 0.6236, 0.3], ["Ge", 0.8736, 0.8764, 0.3], ["Ge", 0.0014, 0.9986, 0.2562], ["Ge", 0.2486, 0.2514, 0.2562], ["Ge", 0.0014, 0.4986, 0.2562], ["Ge", 0.2486, 0.7514, 0.2562], ["Ge", 0.5014, 0.9986, 0.2562], ["Ge", 0.7486, 0.2514, 0.2562], ["Ge", 0.5014, 0.4986, 0.2562], ["Ge", 0.7486, 0.7514, 0.2562], ["Ge", 0.3736, 0.1236, 0.2133], ["Ge", 0.3736, 0.6236, 0.2133], ["Ge", 0.8736, 0.1236, 0.2133], ["Ge", 0.8736, 0.6236, 0.2133], ["Si", 0.1264, 0.3764, 0.2133], ["Si", 0.1264, 0.8764, 0.2133], ["Si", 0.6264, 0.3764, 0.2133], ["Si", 0.6264, 0.8764, 0.2133], ["Si", 0.2486, 0.9986, 0.1714], ["Si", 0.2486, 0.4986, 0.1714], ["Si", 0.7486, 0.9986, 0.1714], ["Si", 0.7486, 0.4986, 0.1714], ["Ge", 0.0014, 0.2514, 0.1714], ["Ge", 0.0014, 0.7514, 0.1714], ["Ge", 0.5014, 0.2514, 0.1714], ["Ge", 0.5014, 0.7514, 0.1714], ["Ge", 0.1264, 0.1236, 0.1286], ["Ge", 0.3736, 0.3764, 0.1286], ["Ge", 0.1264, 0.6236, 0.1286], ["Ge", 0.3736, 0.8764, 0.1286], ["Ge", 0.6264, 0.1236, 0.1286], ["Ge", 0.8736, 0.3764, 0.1286], ["Ge", 0.6264, 0.6236, 0.1286], ["Ge", 0.8736, 0.8764, 0.1286], ["Ge", 0.9997, 0.9947, 0.0849], ["Ge", 0.2487, 0.2538, 0.0826], ["Ge", 0.9995, 0.4977, 0.0831], ["Ge", 0.2528, 0.7474, 0.0866], ["Ge", 0.4965, 0.0028, 0.0856], ["Ge", 0.7476, 0.2509, 0.0841], ["Ge", 0.5041, 0.492, 0.0839], ["Ge", 0.7549, 0.7472, 0.0839], ["Ge", 0.3787, 0.1273, 0.0395], ["Ge", 0.3596, 0.6082, 0.0431], ["Ge", 0.8624, 0.1124, 0.0429], ["Ge", 0.876, 0.6227, 0.037], ["Si", 0.117, 0.3714, 0.0389], ["Si", 0.1323, 0.8696, 0.045], ["Si", 0.6251, 0.3719, 0.0384], ["Si", 0.6257, 0.8813, 0.0456], ["Si", 0.2338, 0.0105, 0.0057], ["Si", 0.2244, 0.5071, 0.9975], ["Si", 0.7218, 0.0091, 0.9993], ["Si", 0.7238, 0.5163, 0.9982], ["Ge", 0.9988, 0.2206, 0.9999], ["Ge", 0.0339, 0.7356, 0.9975], ["Ge", 0.5204, 0.2302, 0.9915], ["Ge", 0.52, 0.7227, 0.0138], ["La", 0.3295, 0.5478, 0.7158], ["O", 0.5518, 0.728, 0.5632], ["La", 0.3915, 0.0565, 0.9049], ["N", 0.8195, 0.3185, 0.7418], ["O", 0.5984, 0.9376, 0.6823], ["O", 0.346, 0.5639, 0.548], ["La", 0.2326, 0.4992, 0.4935], ["La", 0.8077, 0.6243, 0.8293], ["O", 0.4263, 0.5856, 0.7782], ["O", 0.6287, 0.6304, 0.9891], ["O", 0.0492, 0.228, 0.7157], ["O", 0.1934, 0.0588, 0.6481], ["O", 0.9577, 0.5493, 0.6701], ["O", 0.0069, 0.1631, 0.5251], ["O", 0.8933, 0.5712, 0.7652], ["La", 0.1172, 0.6465, 0.8946], ["O", 0.1399, 0.4421, 0.8875], ["O", 0.516, 0.0654, 0.4709], ["Y", 0.8739, 0.6555, 0.5199], ["O", 0.5704, 0.0176, 0.8779], ["O", 0.1346, 0.6132, 0.9813], ["La", 0.1394, 0.1622, 0.8354], ["O", 0.5452, 0.2165, 0.7755], ["O", 0.4359, 0.4578, 0.8646], ["O", 0.6533, 0.7198, 0.7975], ["O", 0.3905, 0.737, 0.6946], ["O", 0.7105, 0.6671, 0.7015], ["La", 0.0859, 0.5214, 0.6176], ["Y", 0.0575, 0.1607, 0.6001], ["La", 0.6878, 0.2041, 0.5631], ["O", 0.8727, 0.2724, 0.5916], ["La", 0.2406, 0.822, 0.8147], ["O", 0.233, 0.7077, 0.4721], ["N", 0.7088, 0.2398, 0.4882], ["Y", 0.4817, 0.6503, 0.8386], ["La", 0.5697, 0.9049, 0.5293], ["O", 0.3295, 0.9684, 0.5338], ["O", 0.127, 0.1051, 0.4431], ["La", 0.3217, 0.3707, 0.5863], ["O", 0.5535, 0.5037, 0.6074], ["O", 0.9105, 0.5725, 0.8922], ["O", 0.2671, 0.9861, 0.857], ["La", 0.9134, 0.7171, 0.7135], ["Y", 0.3656, 0.0599, 0.5983], ["O", 0.1815, 0.7129, 0.6018], ["N", 0.7958, 0.8281, 0.8669], ["O", 0.63, 0.1106, 0.9808], ["O", 0.1184, 0.0094, 0.7875], ["O", 0.9923, 0.0572, 0.8753], ["O", 0.895, 0.3578, 0.4455], ["O", 0.7616, 0.4677, 0.9546], ["O", 0.2441, 0.1895, 0.5682], ["O", 0.6713, 0.1853, 0.659], ["La", 0.0125, 0.3917, 0.7611], ["O", 0.4757, 0.4685, 0.4747], ["O", 0.7733, 0.9347, 0.9616], ["O", 0.2376, 0.3863, 0.7513], ["O", 0.0061, 0.7913, 0.9484], ["Y", 0.2958, 0.9107, 0.6826], ["O", 0.4776, 0.2612, 0.9404], ["O", 0.2665, 0.9674, 0.96], ["La", 0.7889, 0.7277, 0.9263], ["O", 0.2885, 0.2639, 0.4723], ["Y", 0.3037, 0.3574, 0.902], ["Y", 0.1956, 0.1077, 0.514], ["Y", 0.5533, 0.359, 0.653], ["O", 0.1206, 0.315, 0.6341], ["O", 0.1052, 0.8412, 0.6918], ["La", 0.4016, 0.6809, 0.6157], ["O", 0.9311, 0.0572, 0.647], ["Y", 0.5045, 0.2696, 0.4817], ["N", 0.013, 0.5432, 0.4829], ["O", 0.0976, 0.9852, 0.5636], ["N", 0.7393, 0.7987, 0.4932], ["N", 0.9544, 0.2023, 0.9483], ["O", 0.7438, 0.5061, 0.5289], ["O", 0.2086, 0.1819, 0.9086], ["O", 0.6625, 0.4437, 0.8176], ["O", 0.8968, 0.8945, 0.7507], ["O", 0.3895, 0.8714, 0.444], ["O", 0.2985, 0.4506, 0.9615], ["La", 0.7468, 0.2442, 0.805], ["O", 0.4478, 0.844, 0.8123], ["La", 0.4109, 0.0588, 0.7931], ["Y", 0.642, 0.904, 0.8275], ["O", 0.5054, 0.321, 0.5436], ["La", 0.7726, 0.0724, 0.8999], ["La", 0.5668, 0.793, 0.7338], ["O", 0.7773, 0.0522, 0.8285], ["La", 0.0269, 0.0226, 0.7197], ["N", 0.924, 0.9281, 0.4529], ["La", 0.8683, 0.2814, 0.6702], ["La", 0.0369, 0.8592, 0.6212], ["La", 0.9479, 0.3633, 0.8971], ["La", 0.9407, 0.9171, 0.8217], ["O", 0.7574, 0.2735, 0.8809], ["O", 0.9192, 0.5716, 0.5802], ["O", 0.9937, 0.7973, 0.5403], ["O", 0.7703, 0.0049, 0.5588], ["La", 0.4253, 0.3755, 0.7951], ["O", 0.9755, 0.3049, 0.8245], ["O", 0.1216, 0.1028, 0.9999], ["Y", 0.0856, 0.0527, 0.9312], ["O", 0.4919, 0.4127, 0.7124], ["O", 0.2989, 0.6947, 0.8636], ["Y", 0.5572, 0.5341, 0.5394], ["Y", 0.5644, 0.1043, 0.7137], ["La", 0.6203, 0.4247, 0.8951], ["La", 0.7652, 0.5976, 0.6279], ["O", 0.1339, 0.4158, 0.547], ["O", 0.6348, 0.6246, 0.8849], ["La", 0.7313, 0.977, 0.6332], ["O", 0.3416, 0.2289, 0.8396], ["N", 0.3634, 0.0633, 0.723], ["La", 0.2068, 0.801, 0.5383], ["O", 0.8488, 0.7975, 0.6402], ["O", 0.5962, 0.9818, 0.7659], ["O", 0.0572, 0.7428, 0.8355], ["O", 0.5538, 0.0524, 0.5804], ["O", 0.3063, 0.5024, 0.6458], ["La", 0.9304, 0.3669, 0.5277], ["Y", 0.9231, 0.9738, 0.523], ["La", 0.2481, 0.2377, 0.6885], ["O", 0.3646, 0.8817, 0.6218], ["O", 0.4053, 0.2351, 0.6358], ["O", 0.7269, 0.4327, 0.6673], ["La", 0.6927, 0.4859, 0.7388]]}, "definitions": "The barrier for holes is the channel's valence edge less the insulator's, and that for electrons is the insulator's conduction edge less the channel's. By our own rule, the glass's valence edge passes over one filled level for every 20 anions, which in oxides usually puts it 0.2 to 0.7 eV under the highest, and with nitrogen can put it further. Its conduction edge passes over up to as many empty levels that are spread over fewer than ten atoms.", "run_times": ["r²SCAN and HSE06 on the channel's crystal in our DFT code (8 atoms): 227 s on 16 vCPUs (AMD EPYC).", "melt, quench and vibrations of the glass with PET-MAD, 6 runs (97 atoms): 717 to 2,381 s each on 4 vCPUs (AMD EPYC, Intel Xeon).", "r²SCAN relaxation of the glass in our DFT code, 6 runs (97 atoms): 294 to 892 s each on 16 vCPUs (AMD EPYC, Intel Xeon).", "levels of the glass in our DFT code, once with HSE06 and twice with dielectric-dependent PBE0, 6 runs (97 atoms): 298 to 905 s each on 16 vCPUs (AMD EPYC, Intel Xeon).", "melt and quench of the insulator on the channel with PET-MAD, 10 runs (215 atoms): 1,024 to 1,356 s each on 16 vCPUs (AMD EPYC).", "r²SCAN relaxation of the stack in our DFT code, 10 runs (215 atoms): 287 to 851 s each on 16 vCPUs (AMD EPYC, Intel Xeon)."]}